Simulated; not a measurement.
{"formula": "NiFe2O4", "space_group": "Imma", "property": "the gap and the moments in a hybrid functional", "method": {"name": "a hybrid functional, starting from the crystal as relaxed in r²SCAN+U (U = 2.4 eV on Ni and 2.5 eV on Fe)", "program": "dft", "settings": {"hybrid": "r2SCAN0"}, "run_in": "r²SCAN0", "as_run": ["The DFT code calculated the crystal as relaxed in r²SCAN+U, with no atom moved and in its magnetic order, in r²SCAN0, which has 25% exact exchange at every range, with the rest of exchange and correlation from r²SCAN."], "in_general": "Bands and any moments are made self-consistent in the hybrid from the ground state's magnetic order, with atoms held and without spin–orbit coupling. The less a crystal screens, the more exact exchange it needs. In our tests against 125 nonmagnetic solids' measured gaps, HSE06 was mostly nearer where PBE0 gave under 5 eV, which averaged 0.5 too wide. PBE0 was nearer above. Beyond 6.5 eV both fell short. The DFT code gives the levels and the moments, and our own scripts find the band edges among them.", "caveats": ["The real crystal is a cubic inverse spinel, with Ni and Fe mixed on the octahedral sites. This is an ordered model of it, in Imma, whose a and b axes lie at 45° to the cube's."]}, "notes": ["The DFT code calculated the crystal as relaxed in r²SCAN+U, with no atom moved and in its magnetic order, in r²SCAN0, which has 25% exact exchange at every range, with the rest of exchange and correlation from r²SCAN."], "values": {"band_gap_by_r²SCAN0_in_eV": 4.06}, "structure": {"cell": {"a": 5.931, "b": 5.904, "c": 8.333}, "sites": [["Ni", "4a", 0, 0, 0], ["Fe", "4c", 0.25, 0.25, 0.25], ["Fe", "4e", 0, 0.25, 0.6211], ["O", "8h", 0, 0.0145, 0.2481], ["O", "8i", 0.2411, 0.25, 0.0095]], "relaxed_in": "r²SCAN+U (U = 2.4 eV on Ni and 2.5 eV on Fe)", "starting_structure": "a calculated one from the Materials Project"}, "notes_on_the_results": {"notes": ["Band gap (r²SCAN0): 4.06 eV, from the top of the valence bands at Γ in the majority spin to the bottom of the conduction bands at Γ in the other. The least direct gap within one spin is 4.62 eV, at the zone-boundary point k = (0, 0, 1). r²SCAN+U's own gap is 1.70 eV, and its least direct gap within one spin is 2.35 eV. Here k is in the reciprocal axes of the conventional cell.", "Moments in r²SCAN0: Ni 1.72 (1.64 before), Fe1 4.09 (3.96 before), Fe2 3.89 (3.73 before) μB, with a net moment of 2.00 μB per formula unit."]}, "run_times": {"this_calculation": ["r²SCAN0 single point with band energies (14 atoms, 48 k-points, bands at 4 k-points, spin-polarised): 84 s on 16 vCPUs (AMD EPYC)."]}}